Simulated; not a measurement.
{"formula": "CoO", "space_group": "Fm-3m", "property": "a calculation that gave no result", "of": "the optical frequencies, with the atoms that move in each", "method": {"name": "lattice dynamics at Γ, starting from the crystal as relaxed in vdW-DF2", "program": "VASP 6.6.1", "in_general": "The harmonic frequencies at the zone centre of the primitive cell are calculated in the ground state's own method and magnetic order, for a metal or an insulator. They leave out the longitudinal shift, anharmonicity and the rest of the zone, so they can't show that a crystal is stable. Against 15 or more crystals' measurements, r²SCAN's and HSE06's highest frequency was typically 2 or 3% off, more if soft. Our DFT code gives the force constants, or VASP the forces on displaced atoms, from which our own scripts take them. The scripts impose the crystal's symmetry and the acoustic sum rule, and find the modes."}, "notes": ["Its times may leave out other runs that it had begun."], "structure": {"cell": {"a": 4.358}, "sites": [["Co", "4a", 0, 0, 0], ["O", "4b", 0.5, 0.5, 0.5]], "relaxed_in": "vdW-DF2", "starting_structure": "a measured one from the Crystallography Open Database"}, "notes_on_the_results": {"notes": ["VASP's electrons settled in a metallic state, which needn't be their lowest."]}, "run_times": {"this_calculation": ["VASP, vdW-DF2 forces in one displaced cell for Γ phonons, unfinished (4 atoms, 864 k-points, spin-polarised): 6.9 min on 16 vCPUs (AMD EPYC)."]}}